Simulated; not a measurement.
{"formula": "Tl4V2O7", "space_group": "P-3m1", "property": "effective masses", "method": {"name": "r²SCAN without spin–orbit coupling or phonons, as the bare bands' conductivity masses, averaged over each edge's carriers at 300 K", "program": "The DFT code and BoltzTraP2 26.3.1", "known_error": "Without spin–orbit coupling, masses in compounds of Tl, Pb, Bi, Po or At can be far off, and in our tests on two lead chalcogenides were about four times the measured ones or more."}, "notes": ["A carrier's mass is the harmonic mean over directions.", "The distance to the next band is the least at one k-point, among the states within 0.1 eV of the edge.", "Spin–orbit coupling on its heavy atoms can change the masses markedly.", "The remaining notes are on the crystal's structure and ground state.", "In our tests on thirteen oxides of pentavalent V, the gap in r²SCAN was from 13% narrower than the measured one to 30% wider, and more often wider.", "With spin–orbit coupling a gap in r²SCAN is usually too narrow, so it needn't be nearer the real one than the gap without."], "structure": {"cell": {"a": 5.955, "c": 7.734}, "sites": [["Tl", "2d", "1/3", "2/3", 0.0873], ["Tl", "2d", "1/3", "2/3", 0.5778], ["V", "2c", 0, 0, 0.2327], ["O", "1a", 0, 0, 0], ["O", "6i", 0.1556, 0.8444, 0.3014]], "relaxed_in": "r²SCAN", "starting_structure": "a measured one from the Crystallography Open Database"}, "values": {"electron_mass_mₑ": 1.8, "electron_masses_by_direction_mₑ": {"in the ab plane": 1.3, "along c": 8.9}, "electron_density_of_states_mass_mₑ": 3.7, "effective_density_of_conduction_states_at_300_K_per_cm3": 1.8e+20, "conduction_bottom_at": "A", "distance_to_the_next_conduction_band_eV": 0.0, "hole_mass_mₑ": 0.7, "hole_masses_by_direction_mₑ": {"in the ab plane": 0.56, "along c": 1.3}, "hole_density_of_states_mass_mₑ": 0.71, "effective_density_of_valence_states_at_300_K_per_cm3": 1.5e+19, "valence_top_at": "Γ", "distance_to_the_next_valence_band_eV": 0.76}, "ground_state": {"method": "r²SCAN", "program": "dft", "energy_above_hull_meV_per_atom": 0, "magnetic_order": "none"}, "notes_on_the_results": {"notes": ["Two bands meet at the conduction bottom."]}, "run_times": {"this_property": ["r²SCAN single point with band energies, 3 runs (13 atoms, 36 k-points): from 5 s (bands at 1 k-point) to 8 s (bands at 31 k-points) on 4 vCPUs (AMD EPYC), summing to 21 s.", "r²SCAN single point with band energies, 4 runs (13 atoms, 36 k-points): from 7 s (bands at 135 k-points) to 16 s (bands at 320 k-points) on 16 vCPUs (AMD EPYC), summing to 43 s.", "BoltzTraP2, band interpolation and Boltzmann transport (13 atoms, 5 bands, 365 irreducible k-points): 9 s on 4 vCPUs (AMD EPYC).", "Together these used 13 vCPU-minutes."]}}